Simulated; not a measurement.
{"formula": "Na3LiH4", "space_group": "Cmmm", "property": "spin–orbit splittings at the band edges", "method": {"name": "r²SCAN with spin–orbit coupling", "program": "dft", "known_error": "In our tests on 11 semiconductors with no atom heavier than tellurium, r²SCAN's split-off energies were typically 5% under the measured ones (in Carrier and Wei, arXiv:cond-mat/0403409), while its gaps are usually too narrow, and its spin splittings have had only one test against measurement (Sakano et al., arXiv:1205.3005)."}, "notes": ["The bands, and so the gap, were made self-consistent with spin–orbit coupling, with no atom moved.", "The crystal has an inversion, which with time reversal keeps every level twofold, so no band's spins are split.", "Coordinates of k are in the reciprocal axes of the conventional cell.", "The remaining notes are on the crystal's structure and ground state.", "The gap in r²SCAN is typically 20 to 30% too narrow, by our tests."], "structure": {"cell": {"a": 6.557, "b": 9.249, "c": 3.278}, "sites": [["Na", "2a", 0, 0, 0], ["Na", "4f", 0.25, 0.25, 0.5], ["Li", "2b", 0.5, 0, 0], ["H", "4h", 0.2661, 0, 0.5], ["H", "4i", 0, 0.26, 0]], "relaxed_in": "r²SCAN", "starting_structure": "a calculated one from the Alexandria database"}, "values": {"r²SCAN_gap_without_the_coupling_eV": 4.29, "r²SCAN_gap_with_the_coupling_eV": 4.29, "valence_top_at": "zone-boundary point k = (0, 0, 0.5)", "conduction_bottom_at": "Γ", "valence_spin_splitting_meV": 0, "valence_spin_splitting_coefficient_α_eV_Å": 0, "conduction_spin_splitting_meV": 0, "conduction_spin_splitting_coefficient_α_eV_Å": 0}, "ground_state": {"method": "r²SCAN", "program": "dft", "energy_above_hull_meV_per_atom": 34, "magnetic_order": "none"}, "notes_on_the_results": {"notes": ["Without the coupling, neither edge is a threefold level that lies clear of the other bands, so no split-off energy is given."]}, "run_times": {"this_property": ["r²SCAN+SOC single point with band energies (8 atoms, 96 k-points, with a search for the band edges over many further k-points): 3 s on 16 vCPUs (AMD EPYC)."]}}